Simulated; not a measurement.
{"formula": "Cs6Au2H3Cl", "space_group": "C2/m", "property": "refractive index and optical absorption", "method": {"name": "r²SCAN+rVV10 by independent particles, moved to HSE06's gap, without excitons, local fields, phonons or spin–orbit coupling", "program": "dft", "known_error": "In our tests on 54 crystals with direct gaps over 1.2 eV, it missed the refractive index measured below the gap by 3% on average, while Abbe numbers were about a quarter too high, and absorption near the edge was often only half the measured."}, "notes": ["If p, d or f levels of Au form a band edge, spin–orbit coupling mixes them, which can brighten a weak or forbidden transition, though not one that parity forbids, and can shrink the spread between polarisations.", "The onsets share the error of HSE06's gap. In our tests on 150 semiconductors to which it gave 1 to 4 eV, HSE06 missed the measured gap by 0.3 eV on average, and was up to about 1 eV too narrow in ionic ones.", "The remaining notes are on the crystal's structure and ground state.", "In our tests on compounds of Rh, Ir, Pd, Pt or Au with oxygen or a halogen, the gap in r²SCAN+rVV10 was typically 30 to 50% narrower than HSE06's, which may itself be too wide."], "caution": "The crystal's structure or ground state is in some doubt; see the notes after the results.", "values": {"refractive_index_at_long_wavelengths": 2.11, "electronic_permittivity": 4.47, "refractive_index_at_589_nm": 2.72, "refractive_index_at_589_nm_by_polarisation": {"at 8° from c": 2.16, "nearly perpendicular to the bc plane": 2.43, "along b": 3.4}, "birefringence_at_long_wavelengths": 0.327, "birefringence_at_589_nm": 1.247, "abbe_number": null, "onset_of_direct_absorption_at_1_per_μm_eV": 2.17, "onset_above_band_gap_eV": 0.48, "onset_of_direct_absorption_at_10_per_μm_eV": 2.22, "direct_absorption_at_589_nm_per_μm": 0.31, "efficiency_of_an_ideal_solar_cell_0.5_μm_thick_by_direct_absorption_percent": 15.5}, "structure": {"cell": {"a": 20.664, "b": 4.806, "c": 9.163, "beta": 112.44}, "sites": [["Cs", "4i", 0.1535, 0, 0.1781], ["Cs", "4i", 0.1785, 0, 0.6336], ["Cs", "4i", 0.5094, 0, 0.7724], ["Au", "4i", 0.2934, 0, 0.0466], ["H", "2a", 0, 0, 0], ["H", "4i", 0.336, 0, 0.6028], ["Cl", "2c", 0, 0, 0.5]], "relaxed_in": "r²SCAN+rVV10", "starting_structure": "a calculated one from the Alexandria database"}, "ground_state": {"method": "r²SCAN+rVV10", "program": "dft", "energy_above_hull_meV_per_atom": 26, "magnetic_order": "none"}, "notes_on_the_results": {"notes": ["Every transition is moved up by 0.16 eV, which makes the least direct gap 1.84 eV, as in HSE06. The band gap in HSE06 is 1.68 eV, and without phonons nothing is absorbed between the two.", "The transition across r²SCAN+rVV10's least direct gap, at Γ, is forbidden or nearly so: its Kane energy 2|p|²/m is under 0.01 eV. The first transition at that point whose mean Kane energy is 1 eV or more lies 0.82 eV higher.", "Direct absorption that is under 1 per μm, but can still matter in a thick piece, begins at the least direct gap of 1.84 eV.", "Some polarisation reaches 1 per μm at 2.14 eV, and at 2.31 eV all of them do, a spread of 0.17 eV. The first polarisation lies at 42° from a and the last at 32° from c, 78° apart.", "Up to 9 eV, the mean ε₂, smoothed by 0.1 eV, has peaks of 4.8 at 2.5 eV and 2.8 at 5.0 eV.", "Light of 589 nm lies above the direct gap, so the index there is the real part of a complex one, which we haven't tested and which can change fast with the wavelength. The mean index doesn't rise from 656 nm to 486, where it is 2.45 and 2.12, so it has no Abbe number.", "Sunlight (AM1.5G) offers 23.0 mA/cm² above the band gap of 1.68 eV, of which a film 500 nm thick on a mirror, with no reflection at its front, absorbs 12.3 by direct transitions. With only the radiative loss of a perfect absorber with that gap, a film's efficiency would be 15.5%.", "The remaining notes are on the crystal's structure and ground state.", "The crystal's relaxation moved far from the starting structure."]}, "run_times": {"this_property": ["HSE06 single point with band energies (12 atoms, 36 k-points, bands at 4 k-points): 31 s on 16 vCPUs (Intel Xeon).", "r²SCAN+rVV10 single point with independent-particle optics (12 atoms, 48 k-points, 123 bands, k·p interpolation between the k-points): 1.7 min on 4 vCPUs (Intel Xeon).", "r²SCAN+rVV10 single point with independent-particle optics (12 atoms, 48 k-points, 1 k-point for the optics, 25 empty bands): 62 s on 4 vCPUs (Intel Xeon).", "Together these used 19 vCPU-minutes."]}}